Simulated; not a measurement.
{"formula": "Ru2GeSi", "space_group": "P4/mmm", "property": "relaxed structure and formation energy", "method": {"name": "r²SCAN", "program": "dft", "known_error": "On alloys and other crystals with few anions or none in our tests, it missed measured formation enthalpies by 0.05 eV per atom and volumes by 1.5% on average. Its competing phases and elements may have used any of our builds. Put on one zero, their energies agreed within 0.13 meV per atom in nine of ten, but about one magnetic run in fifty ended in another state."}, "notes": ["A learned potential took the relaxation's first steps, and DFT finished it. No distortion of lower symmetry was looked for, except any that an order of spins or orbitals brings, so the crystal may be unstable against one.", "The hull is built from a list of measured and predicted phases of these elements, in the same method. Most of those were relaxed by a learned potential and then loosely by DFT, which in a few left the potential's cell as it was.", "In our tests the cohesive energies of 22 transition metals missed by 0.4 eV per atom on average, and a compound carries its elements' errors in proportion.", "The states at the Fermi level are averaged over about 0.1 eV.", "The formation energy is relative to hcp Ru, diamond Ge and diamond Si.", "Our list of phases has no other structure of this formula, so none was compared."], "structure": {"cell": {"a": 2.957, "c": 5.946}, "sites": [["Ru", "2g", 0, 0, 0.2589], ["Ge", "1c", 0.5, 0.5, 0], ["Si", "1d", 0.5, 0.5, 0.5]], "relaxed_in": "r²SCAN", "before_relaxation": {"source": "a calculated one from the Alexandria database", "space_group": "P4/mmm", "cell": {"a": 2.986, "c": 6.013}, "sites": [["Ru", "2g", 0, 0, 0.2599], ["Ge", "1c", 0.5, 0.5, 0], ["Si", "1d", 0.5, 0.5, 0.5]]}}, "values": {"formation_energy_eV_per_atom": -0.424, "energy_above_hull_meV_per_atom": 42, "cohesive_energy_eV_per_atom": 5.71, "band_gap_eV": 0.0, "states_at_fermi_level_per_eV_per_atom": 0.15, "unenhanced_sommerfeld_coefficient_mJ_per_K2_per_mol_of_atoms": 0.35, "density_g_per_cm3": 9.67, "volume_Å3_per_atom": 13.0, "magnetic_order": "none", "dimensions_of_bonding": 3, "is_polar": false, "nearest_neighbours_Å": {"Ru–Si": 2.54, "Ru–Ge": 2.6}, "neighbours": {"Ru": "4 Si at 2.54 Å, 4 Ge at 2.60 Å and 6 Ru (1 at 2.87, 4 at 2.96 and 1 at 3.08 Å)", "Ge": "8 Ru at 2.60 Å, 4 Ge at 2.96 Å and 2 Si at 2.97 Å", "Si": "8 Ru at 2.54 Å, 4 Si at 2.96 Å and 2 Ge at 2.97 Å"}, "lowest_mixture_of_other_formulas": [{"formula": "RuSi", "space_group": "P2_13", "share_of_atoms": 0.5, "formation_energy_eV_per_atom": -0.66, "structure_is_from": "the Materials Project"}, {"formula": "Ru2Ge3", "space_group": "Pbcn", "share_of_atoms": 0.417, "formation_energy_eV_per_atom": -0.326, "structure_is_from": "the Materials Project"}, {"formula": "Ru", "share_of_atoms": 0.083}], "energy_above_that_mixture_meV_per_atom": 42}, "measured": ["Measured on RuSi0.5Ge0.5 (alloy, P213): band gap 0.2 eV (electrical transport)."], "notes_on_the_results": {"notes": ["No lower state came from starting with parallel spins.", "Its electrons could fill whole bands, but these overlap the next by at least 1.39 eV."]}, "run_times": {"relaxation_and_ground_state": ["The learned potential PET-MAD, first guess at the structure, which DFT may not use (4 atoms): 15 s on 4 vCPUs (AMD EPYC).", "r²SCAN single point, 4 runs (4 atoms): from 4 s (576 k-points, light settings) to 8 s (576 k-points, spin-polarised, light settings) on 4 vCPUs (AMD EPYC), summing to 24 s.", "r²SCAN relaxation (4 atoms, 810 k-points, 5 steps): 7 s on 4 vCPUs (AMD EPYC).", "r²SCAN relaxation (4 atoms, 3,872 k-points, 5 steps): 11 s on 16 vCPUs (AMD EPYC).", "r²SCAN single point with band energies (4 atoms, 968 k-points, bands at 364 k-points): 10 s on 4 vCPUs (AMD EPYC).", "Together these used 6.7 vCPU-minutes."]}}